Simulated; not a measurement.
{"material": "amorphous SiO₂/largely crystalline HfO₂ with an oxide layer of 75% Zr and 25% Na", "family": "dipole layers between amorphous silica and largely crystalline hafnia", "design": {"dopant": "Zr", "codopant": "Na", "share": 25}, "added_cations_1e14_per_cm2": {"Na": 1.81, "Zr": 5.44}, "method": "Learned potentials made this structure. NEP89 quenched the two films, and PET-MAD relaxed them, and then, with every mass set to 25 u, melted the middle of the stack at 5000 K, held it at 3200 K for 4.5 ps, cooled it to 1400 K in 9 ps and then to 100 K, and relaxed it. r²SCAN at 500 eV (PAW, Γ point, dipole correction) then relaxed it for up to 12 steps, towards 0.12 eV/Å. Atoms tagged 0 stayed where the potentials put them, and those tagged 2 moved as one body. The undoped stacks' and crystalline oxides' values were calculated beforehand in the DFT code, with the same PAW files. A threshold shift is the vacuum step of a blank, which is the same stack with a layer of HfO₂, less this stack's.", "check_against_measurements": "This method missed its check: for six elements, differences between mean shifts were 0.32 V off, where 0.25 was allowed and predicting no change gives 0.44. That supports a large change's direction, and not its size. The other quantities are unchecked. No measured shift was compared for Na. No measured shift was compared for Zr.", "limits": "There is no silicon channel, gate metal or fixed charge, and the layer was put at the interface by hand. The potentials have no explicit long-range electrostatics. PET-MAD's energies favour large dipoles more than r²SCAN's do, so it probably exaggerates differences between layers. The slab's free faces can set its gap. The melt's height is fixed by an assumed volume for each oxide, which the added thickness mostly repeats.", "note": "This is one small glass. Its step scatters from glass to glass by 0.6 to 1.2 V, depending on the layer, so only the mean of many is a prediction. A state's shares are as the DFT code divides it among the atoms, and another division would give other shares.", "zero_of_the_shifts": "The blank only adds HfO₂ to HfO₂, which should shift nothing, yet its vacuum step lies 0.26 ± 0.05 V from that of the stack with no layer, for an unknown cause. So the zero of these shifts is unsure by about that much, and those from the blank were mostly more negative than the measured ones.", "threshold_shift_of_all_cells_V": {"mean": -0.462, "standard_error": 0.076, "cells": 128, "mean_from_the_stack_with_no_layer": -0.198}, "r2SCAN": {"vacuum_step_hafnia_less_silica_eV": -1.119, "slab_gap_eV": 3.939, "highest_filled_state_shares": {"O": 0.95, "Si": 0.01, "Hf": 0.0, "Zr": 0.03, "Na": 0.01}, "lowest_empty_state_shares": {"O": 0.36, "Si": 0.02, "Hf": 0.15, "Zr": 0.46, "Na": 0.01}, "threshold_shift_V": -0.743, "largest_force_left_eV_per_angstrom": 0.108, "dopants": {"Na": {"effective_coordination_number": 4.36, "oxygen_bond_angstrom": 2.366, "share_of_its_oxygens_on_Si": 0.5, "share_of_its_oxygens_on_Hf": 0.3}, "Zr": {"effective_coordination_number": 5.23, "oxygen_bond_angstrom": 2.068, "share_of_its_oxygens_on_Si": 0.37, "share_of_its_oxygens_on_Hf": 0.59}}, "Si_O_Si_bridges": 42, "oxygens_on_one_Si": 13, "O_O_bonds": 0}, "structure_from_the_learned_potentials": {"cell_angstrom": [10.5, 10.5, 29.0], "elements": "O O O O Si O Si O O O O O Si O O Si Si Si O Si Si O O O Si O Si O O Si O O O Si O O O O O Si Si O O Si O O O O O Si Si O O O O O O Si Si O Si O O O Si Si O O Si O O Si O Hf Hf O O O O O O O O O O O O Hf O O Hf Hf O O O Hf Hf O O Hf O Hf Hf O Hf Hf Hf Hf O O Hf O Hf O O O O O O O O O O Hf O O O O Hf Hf Hf Hf O O O O Hf O Hf O O Hf O O O O Zr Zr Na O O Zr O Zr O O Zr O O O O O O Na Zr", "tags": "010011110010000101000110111100010010000011101100100010111111000110101101212112222211122112221222111211121121112222121111211121222112122222212111111111111111111111111", "positions_angstrom": [[7.958, 3.794, 7.784], [5.934, 8.568, 10.287], [5.118, 6.359, 5.484], [9.864, 5.05, 6.234], [2.88, 9.744, 9.65], [0.819, 2.841, 9.928], [3.534, 4.42, 11.084], [5.326, 0.291, 11.479], [9.252, 0.925, 7.936], [0.346, 1.408, 5.803], [4.935, 3.878, 11.685], [6.62, 9.999, 7.798], [1.799, 3.466, 8.747], [5.679, 4.941, 7.573], [5.818, 0.955, 5.625], [0.31, 7.126, 12.187], [1.825, 1.175, 6.48], [4.92, 9.232, 11.417], [1.164, 7.209, 6.691], [4.845, 2.131, 6.176], [5.746, 4.946, 5.94], [6.592, 3.628, 9.828], [7.219, 10.494, 13.15], [1.703, 10.051, 6.486], [0.878, 1.381, 10.672], [4.764, 8.593, 12.911], [7.942, 6.442, 11.974], [7.394, 4.902, 12.083], [5.318, 7.782, 7.814], [0.31, 5.913, 7.265], [3.46, 8.271, 6.139], [2.483, 3.817, 12.142], [8.858, 8.914, 8.965], [5.643, 9.071, 8.747], [3.332, 8.888, 10.996], [2.117, 8.838, 8.565], [7.311, 4.863, 5.476], [4.976, 3.59, 5.424], [1.847, 2.175, 7.768], [2.095, 8.552, 6.966], [9.355, 7.477, 9.554], [1.378, 5.922, 12.341], [7.71, 0.417, 10.328], [9.296, 1.217, 6.306], [9.391, 6.58, 12.738], [3.163, 3.915, 9.559], [4.357, 10.012, 9.065], [9.771, 6.56, 8.291], [8.151, 6.77, 10.395], [6.4, 3.652, 8.257], [5.002, 7.804, 6.214], [8.697, 2.614, 5.73], [0.078, 7.6, 10.633], [8.28, 0.032, 5.757], [10.242, 0.332, 10.198], [7.039, 7.436, 12.824], [0.363, 4.322, 13.965], [8.951, 0.036, 9.298], [6.893, 0.721, 11.72], [3.694, 6.052, 11.198], [6.719, 10.214, 6.161], [3.318, 1.574, 5.902], [5.481, 2.404, 7.686], [0.765, 1.481, 12.265], [9.162, 8.429, 16.55], [8.514, 4.124, 6.288], [2.237, 0.608, 10.156], [6.064, 8.851, 5.536], [6.492, 3.714, 11.421], [1.267, 8.254, 12.89], [1.253, 4.799, 7.998], [1.927, 4.547, 13.517], [6.282, 2.451, 21.752], [9.035, 6.104, 19.364], [7.747, 2.448, 23.145], [4.971, 7.615, 19.983], [10.155, 4.248, 19.941], [1.029, 5.951, 21.755], [1.029, 9.455, 21.752], [1.032, 2.454, 21.762], [9.005, 9.464, 21.554], [3.793, 7.705, 23.511], [5.193, 2.094, 14.39], [8.859, 2.399, 14.116], [2.346, 0.852, 19.403], [6.599, 4.196, 23.574], [3.756, 9.465, 21.556], [4.137, 6.23, 16.023], [2.333, 3.209, 14.556], [3.791, 4.203, 23.522], [5.169, 7.699, 22.046], [7.752, 5.948, 23.144], [8.265, 7.422, 17.537], [1.354, 7.704, 23.564], [9.007, 2.452, 21.563], [5.163, 0.701, 22.044], [6.206, 3.902, 17.738], [2.454, 4.213, 19.811], [10.369, 2.551, 17.944], [10.413, 0.704, 22.047], [4.863, 0.722, 19.862], [6.321, 7.866, 18.494], [3.319, 9.495, 19.407], [6.604, 7.699, 23.57], [3.783, 5.892, 19.432], [5.966, 0.528, 17.956], [7.752, 9.453, 23.141], [3.605, 2.437, 19.413], [7.242, 2.043, 18.594], [2.393, 2.781, 17.597], [2.501, 5.951, 23.141], [6.279, 9.45, 21.756], [2.5, 2.452, 23.149], [9.039, 4.203, 23.518], [0.078, 5.904, 17.96], [1.347, 0.701, 23.573], [2.761, 7.663, 16.016], [3.086, 5.707, 14.105], [7.177, 9.746, 18.867], [7.649, 7.504, 19.924], [9.038, 0.7, 23.519], [10.25, 7.782, 19.865], [5.025, 4.122, 19.733], [1.492, 7.455, 17.523], [6.596, 0.701, 23.57], [4.87, 2.266, 17.716], [3.789, 0.704, 23.518], [1.351, 4.205, 23.576], [10.416, 7.704, 22.042], [8.974, 2.557, 19.384], [9.04, 9.361, 19.451], [10.415, 4.2, 22.05], [9.547, 9.714, 17.503], [9.006, 5.954, 21.558], [9.043, 7.705, 23.511], [3.759, 5.949, 21.558], [2.5, 9.456, 23.139], [3.756, 2.456, 21.564], [5.164, 4.197, 22.049], [7.202, 3.298, 16.131], [6.28, 5.947, 21.759], [6.611, 8.711, 14.273], [5.325, 6.115, 17.889], [9.798, 0.711, 19.882], [0.493, 0.923, 15.513], [8.296, 8.69, 15.223], [1.105, 4.202, 18.344], [3.779, 2.463, 15.719], [8.777, 4.743, 14.695], [7.005, 2.311, 12.056], [4.697, 4.302, 16.21], [1.32, 0.877, 17.369], [7.854, 4.567, 18.768], [0.288, 2.23, 14.05], [1.755, 9.44, 17.974], [6.548, 0.211, 16.032], [3.065, 7.222, 12.651], [2.678, 5.647, 17.623], [3.004, 0.695, 16.267], [4.786, 9.294, 18.007], [2.547, 7.552, 19.383], [0.076, 7.824, 16.104], [5.586, 7.453, 15.415], [1.457, 9.34, 14.924], [7.069, 1.768, 14.817]]}, "structure_after_r2SCAN": {"cell_angstrom": [10.5, 10.5, 29.0], "elements": "O O O O Si O Si O O O O O Si O O Si Si Si O Si Si O O O Si O Si O O Si O O O Si O O O O O Si Si O O Si O O O O O Si Si O O O O O O Si Si O Si O O O Si Si O O Si O O Si O Hf Hf O O O O O O O O O O O O Hf O O Hf Hf O O O Hf Hf O O Hf O Hf Hf O Hf Hf Hf Hf O O Hf O Hf O O O O O O O O O O Hf O O O O Hf Hf Hf Hf O O O O Hf O Hf O O Hf O O O O Zr Zr Na O O Zr O Zr O O Zr O O O O O O Na Zr", "tags": "010011110010000101000110111100010010000011101100100010111111000110101101212112222211122112221222111211121121112222121111211121222112122222212111111111111111111111111", "positions_angstrom": [[7.958, 3.794, 7.784], [5.934, 8.575, 10.29], [5.118, 6.359, 5.484], [9.864, 5.05, 6.234], [2.892, 9.724, 9.654], [0.795, 2.829, 9.893], [3.488, 4.538, 11.022], [5.292, 0.307, 11.417], [9.252, 0.925, 7.936], [0.346, 1.408, 5.803], [4.872, 3.952, 11.654], [6.62, 9.999, 7.798], [1.799, 3.466, 8.747], [5.679, 4.941, 7.573], [5.818, 0.955, 5.625], [0.306, 7.142, 12.192], [1.825, 1.175, 6.48], [4.918, 9.232, 11.427], [1.164, 7.209, 6.691], [4.845, 2.131, 6.176], [5.746, 4.946, 5.94], [6.564, 3.666, 9.82], [7.334, 10.46, 12.899], [1.703, 10.051, 6.486], [0.899, 1.354, 10.597], [4.811, 8.65, 12.949], [7.912, 6.442, 11.941], [7.364, 4.897, 12.081], [5.318, 7.782, 7.814], [0.31, 5.913, 7.265], [3.46, 8.271, 6.139], [2.328, 3.9, 11.933], [8.858, 8.914, 8.965], [5.643, 9.071, 8.747], [3.333, 8.925, 11.028], [2.117, 8.838, 8.565], [7.311, 4.863, 5.476], [4.976, 3.59, 5.424], [1.847, 2.175, 7.768], [2.095, 8.552, 6.966], [9.345, 7.465, 9.551], [1.374, 5.994, 12.603], [7.647, 0.483, 10.162], [9.296, 1.217, 6.306], [9.377, 6.542, 12.687], [3.172, 3.971, 9.5], [4.357, 10.012, 9.065], [9.771, 6.56, 8.291], [8.118, 6.769, 10.364], [6.4, 3.652, 8.257], [5.002, 7.804, 6.214], [8.697, 2.614, 5.73], [0.08, 7.518, 10.612], [8.28, 0.032, 5.757], [10.199, 0.337, 10.218], [6.999, 7.413, 12.791], [0.516, 4.283, 14.112], [8.947, 0.033, 9.27], [6.857, 0.735, 11.554], [3.597, 6.155, 11.233], [6.719, 10.214, 6.161], [3.318, 1.574, 5.902], [5.481, 2.404, 7.686], [0.965, 1.377, 12.186], [9.479, 8.387, 16.058], [8.514, 4.124, 6.288], [2.229, 0.612, 10.018], [6.064, 8.851, 5.536], [6.426, 3.748, 11.402], [1.261, 8.341, 12.748], [1.253, 4.799, 7.998], [2.005, 4.5, 13.431], [6.507, 2.316, 21.248], [9.283, 6.002, 18.841], [7.972, 2.314, 22.64], [5.175, 7.539, 19.441], [10.417, 4.135, 19.431], [1.254, 5.816, 21.251], [1.255, 9.321, 21.247], [1.257, 2.32, 21.257], [9.23, 9.33, 21.05], [4.018, 7.57, 23.006], [5.358, 1.961, 14.056], [8.982, 2.41, 13.672], [2.573, 0.663, 18.948], [6.824, 4.062, 23.07], [3.982, 9.331, 21.051], [4.471, 6.034, 15.63], [2.471, 3.032, 14.232], [4.017, 4.068, 23.017], [5.394, 7.565, 21.541], [7.977, 5.813, 22.639], [8.616, 7.352, 17.037], [1.58, 7.569, 23.059], [9.233, 2.317, 21.058], [5.388, 0.567, 21.54], [6.433, 3.749, 17.357], [2.681, 4.126, 19.274], [10.563, 2.459, 17.46], [10.638, 0.569, 21.542], [5.092, 0.58, 19.386], [6.523, 7.725, 17.843], [3.55, 9.292, 18.921], [6.83, 7.564, 23.066], [4.024, 5.771, 18.961], [6.158, 0.405, 17.553], [7.977, 9.318, 22.636], [3.786, 2.296, 18.948], [7.441, 1.904, 18.184], [2.585, 2.626, 17.179], [2.727, 5.816, 22.636], [6.504, 9.316, 21.251], [2.725, 2.318, 22.645], [9.264, 4.068, 23.013], [0.393, 5.849, 17.441], [1.573, 0.566, 23.069], [3.068, 7.554, 15.193], [3.343, 5.443, 13.903], [7.413, 9.576, 18.286], [7.845, 7.327, 19.331], [9.264, 0.566, 23.015], [10.466, 7.65, 19.405], [5.237, 3.938, 19.289], [1.808, 7.34, 16.846], [6.821, 0.567, 23.065], [5.053, 2.125, 17.27], [4.015, 0.569, 23.013], [1.576, 4.07, 23.071], [10.642, 7.569, 21.538], [9.196, 2.445, 18.906], [9.242, 9.2, 18.964], [10.641, 4.066, 21.545], [9.896, 9.621, 17.072], [9.231, 5.819, 21.054], [9.269, 7.57, 23.007], [3.984, 5.814, 21.054], [2.726, 9.321, 22.635], [3.982, 2.321, 21.059], [5.389, 4.063, 21.545], [7.451, 3.177, 15.754], [6.506, 5.812, 21.254], [6.718, 8.81, 14.214], [5.602, 5.855, 17.535], [10.038, 0.576, 19.37], [0.512, 0.803, 15.232], [8.569, 8.743, 14.795], [1.308, 4.096, 17.822], [3.934, 2.305, 15.338], [8.862, 4.702, 14.401], [6.956, 2.315, 11.964], [5.013, 4.151, 15.755], [1.451, 0.708, 17.012], [8.137, 4.406, 18.289], [0.396, 2.192, 13.88], [2.034, 9.254, 17.433], [6.685, 0.058, 15.588], [3.047, 7.281, 12.836], [3.006, 5.568, 17.02], [3.087, 0.558, 15.793], [4.971, 9.189, 17.503], [2.751, 7.362, 18.805], [0.37, 7.785, 15.536], [5.995, 7.478, 15.582], [1.805, 9.599, 14.488], [7.257, 1.708, 14.408]]}, "run_times": ["melt and quench of 2 cells with the learned potential PET-MAD, 64 runs (165 atoms): 2,110 to 6,546 s each on 4 vCPUs (AMD EPYC, Intel Xeon).", "r²SCAN relaxation, 128 runs (165 atoms): 109 to 1,124 s each on 16 vCPUs (AMD EPYC, Intel Xeon).", "HSE06 single point, 4 runs (165 atoms): 453 to 757 s each on 16 vCPUs (AMD EPYC)."]}